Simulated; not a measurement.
{"formula": "Ba4HfO6", "space_group": "R-3c", "property": "Seebeck coefficient against doping and temperature", "of": {"carriers": "electrons"}, "method": {"name": "Boltzmann equation at a constant relaxation time, on r²SCAN's bands with spin–orbit coupling", "program": "The DFT code and BoltzTraP2 26.3.1", "known_error": "In our only tests with gaps over 1 eV in r²SCAN, on three oxides and TiCoSb, whose gaps reach 2.2 eV, it fell short of all 14 measured coefficients, typically by a third."}, "notes": ["BoltzTraP2 interpolated the bands from 49 k-points that symmetry leaves distinct, and misses further points near the edges by about 4 meV.", "Each mass is that of one parabolic band with as many electrons and the same conductivity or Seebeck coefficient.", "The values without an axis are for grains of all orientations side by side.", "While one sign of carrier conducts, the coefficient depends on how the relaxation time changes with energy, and not on its length. The second set of values has scattering in proportion to the density of states, which in doped crystals missed measurements by more, nearly always falling short, and sometimes had the wrong sign.", "The highest power factor is sought among the dopings of 10¹⁷ to 10²¹ per cm³ that give the coefficient the carriers' own sign, and leave the Fermi level within 0.5 eV of the gap.", "Doping only moves the Fermi level in the static crystal's bands, which is crude at 10²¹ per cm³. Phonon drag and polarons are left out, and whether the crystal can be so doped or so heated isn't calculated.", "The remaining notes are on the crystal's structure and ground state.", "The gap in r²SCAN is typically 20 to 30% too narrow, by our tests."], "structure": {"cell": {"a": 10.391, "c": 12.909}, "sites": [["Ba", "6a", 0, 0, 0.25], ["Ba", "18e", 0.3612, 0, 0.25], ["Hf", "6b", 0, 0, 0], ["O", "36f", 0.0229, 0.1762, 0.4043]], "relaxed_in": "r²SCAN", "starting_structure": "a calculated one from the Alexandria database"}, "values": {"net_doping_per_cm3": [1e+18, 1e+19, 1e+20, 1e+21], "seebeck_coefficient_microvolt_per_K": {"300 K": [-647, -450, -256, -90], "600 K": [-725, -527, -330, -139], "900 K": [-765, -567, -369, -174]}, "seebeck_coefficient_with_scattering_by_density_of_states_microvolt_per_K": {"300 K": [-597, -399, -210, -60], "600 K": [-682, -483, -287, -104], "900 K": [-728, -530, -333, -144]}, "seebeck_coefficient_by_axis_microvolt_per_K": {"a": {"300 K": [-650, -452, -259, -93], "600 K": [-729, -530, -333, -141], "900 K": [-766, -567, -369, -173]}, "c": {"300 K": [-643, -445, -251, -84], "600 K": [-720, -522, -325, -136], "900 K": [-764, -566, -368, -176]}}, "conductivity_over_relaxation_time_1e18_per_ohm_m_s": {"300 K": [0.0086, 0.086, 0.86, 8.4], "600 K": [0.0079, 0.079, 0.79, 7.3], "900 K": [0.007, 0.069, 0.69, 6.4]}, "conductivity_over_relaxation_time_by_axis_1e18_per_ohm_m_s": {"a": {"300 K": [0.0076, 0.076, 0.76, 7.7], "600 K": [0.0072, 0.072, 0.72, 6.7], "900 K": [0.0064, 0.064, 0.63, 5.9]}, "c": {"300 K": [0.011, 0.11, 1.1, 9.7], "600 K": [0.0094, 0.094, 0.93, 8.4], "900 K": [0.0081, 0.081, 0.81, 7.4]}}, "fermi_level_above_the_conduction_band_bottom_eV": {"300 K": [-0.13, -0.07, 0.0, 0.1], "600 K": [-0.31, -0.19, -0.07, 0.08], "900 K": [-0.52, -0.34, -0.16, 0.04]}, "conductivity_mass_in_electron_masses": {"300 K": [3.3, 3.3, 3.3, 3.4], "600 K": [3.6, 3.6, 3.6, 3.9], "900 K": [4.1, 4.1, 4.1, 4.4]}, "seebeck_mass_in_electron_masses": {"300 K": [3.3, 3.3, 3.3, 3.2], "600 K": [3.0, 3.0, 3.0, 2.7], "900 K": [2.7, 2.7, 2.7, 2.6]}, "highest_power_factor_over_relaxation_time_1e10_W_per_m_K2_s": {"300 K": 7.7, "600 K": 15, "900 K": 19}, "doping_at_that_power_factor_per_cm3": {"300 K": 5e+20, "600 K": 7e+20, "900 K": 9e+20}, "seebeck_coefficient_at_that_power_factor_microvolt_per_K": {"300 K": -137, "600 K": -173, "900 K": -181}, "gap_of_these_bands_eV": 3.51}, "ground_state": {"method": "r²SCAN", "program": "dft", "energy_above_hull_meV_per_atom": 58, "magnetic_order": "none"}, "notes_on_the_results": {"notes": ["The bands have a gap of 3.51 eV, against a gap of 3.52 eV without spin–orbit coupling.", "Within 0.3 eV of their bottom, the conduction bands have minima at Γ (one valley)."]}, "run_times": {"this_property": ["r²SCAN+SOC single point with band energies, 2 runs (22 atoms, 3×3×3 k-mesh): 19 s (bands at 16 k-points) and 43 s (bands at 57 k-points) on 16 vCPUs (AMD EPYC).", "BoltzTraP2, band interpolation and Boltzmann transport (22 atoms, 26 bands, 49 irreducible k-points): 5 s on 4 vCPUs (AMD EPYC).", "BoltzTraP2, band interpolation and search for valleys (22 atoms, 26 bands, 49 irreducible k-points): 2 s on 4 vCPUs (AMD EPYC).", "Together these used 17 vCPU-minutes."]}}